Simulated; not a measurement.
{"formula": "Cr5Se8", "space_group": "C2/m", "property": "plasma frequency and Fermi velocity", "method": {"name": "r²SCAN", "program": "The DFT code and BoltzTraP2 26.3.1", "known_error": "In our tests on 28 metals, its plasma frequencies missed the measured ones by 13% in the median and were mostly too high, most of all in the magnets Fe and FeSn, at 1.7 and 2.6 times the measured."}, "notes": ["BoltzTraP2 interpolated the bands from 230 irreducible k-points. The sums over the Fermi surface are at 300 K, without spin–orbit coupling. The plasma frequency is Drude's, unscreened. All electrons are taken to have one mean free path λ, which isn't calculated. Correlations that make electrons heavier are left out.", "These are the figures of the magnetic order that is given, and can change much with that order.", "The remaining notes are on the crystal's structure and ground state.", "Without a U, r²SCAN can turn an insulating sulfide or selenide with moments into a metal, as r²SCAN did GaV₄S₈ in our tests, though most such metals had no gap in HSE06 either.", "r²SCAN can give a metal moments that are too large, or that the real one lacks, and can choose the wrong order.", "r²SCAN's large moments on Cr made several metals' volumes over 5% too large in our tests."], "values": {"plasma_frequency_eV": 1.71, "rms_fermi_velocity_1e5_m_per_s": 2.86, "resistivity_times_mean_free_path_1e-16_ohm_m2": 51.8, "lowest_plasma_frequency_eV": 1.62, "highest_plasma_frequency_eV": 1.77, "resistivity_times_mean_free_path_along_best_axis_1e-16_ohm_m2": 48.1, "resistivity_times_mean_free_path_along_worst_axis_1e-16_ohm_m2": 60.2, "spin_polarisation_of_current_percent": 88}, "structure": {"cell": {"a": 11.695, "b": 7.244, "c": 8.51, "beta": 132.38}, "sites": [["Cr", "2a", 0, 0, 0], ["Cr", "4h", 0, 0.2702, 0.5], ["Cr", "4i", 0.2693, 0, 0.0095], ["Se", "4i", 0.0225, 0, 0.3226], ["Se", "4i", 0.4549, 0, 0.6672], ["Se", "8j", 0.2127, 0.241, 0.1694]], "relaxed_in": "r²SCAN", "starting_structure": "a calculated one from the Materials Project"}, "ground_state": {"method": "r²SCAN", "program": "dft", "energy_above_hull_meV_per_atom": 4, "magnetic_order": "ferromagnetic"}, "notes_on_the_results": {"notes": ["The plasma frequency is 1.77 eV at 6° from the normal to the ab plane, 1.73 along b and 1.62 at 6° from a, with a root mean square of 1.71.", "The resistivity times λ is 48.1 × 10⁻¹⁶ Ω m² at 10° from the normal to the ab plane, 48.8 along b and 60.2 at 10° from a, with a harmonic mean of 51.8.", "The mean plasma frequency is 1.65 eV for the majority spin and 0.42 eV for the minority spin, which add in squares. In these sums the two spins have 0.26 and 0.02 states per eV and atom, with root-mean-square velocities of 2.86 and 2.89 × 10⁵ m/s. With one relaxation time, the current's spin polarisation is 88%, in favour of the majority spin."]}, "run_times": {"this_property": ["r²SCAN single point with band energies, 3 runs (13 atoms, 360 k-points, spin-polarised): from 36 s (bands at 230 k-points) to 53 s (bands at 320 k-points) on 16 vCPUs (AMD EPYC), summing to 2.2 min.", "BoltzTraP2, band interpolation and Boltzmann transport, 2 runs (13 atoms): 4 s (10 bands, 230 irreducible k-points) and 5 s (9 bands, 88 irreducible k-points) on 4 vCPUs (AMD EPYC).", "Together these used 36 vCPU-minutes."]}}